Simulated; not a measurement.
{"formula": "AgIr4S8", "space_group": "C2/m", "property": "Mössbauer parameters", "of": {"nucleus": "193Ir"}, "method": {"name": "r²SCAN", "program": "dft", "known_error": "These runs use's own PAW data, which differ from the ground state's."}, "notes": ["Spin–orbit coupling is left out, which can move the gradients at and beside Ir. In our tests it moved some heavy elements' by next to nothing, and Bi's in Bi₂Se₃ by over half."], "structure": {"cell": {"a": 15.057, "b": 3.568, "c": 10.179, "beta": 123.33}, "sites": [["Ag", "2a", 0, 0, 0], ["Ir", "4i", 0.1321, 0, 0.4539], ["Ir", "4i", 0.3476, 0, 0.1751], ["S", "4i", 0.0355, 0, 0.7888], ["S", "4i", 0.274, 0, 0.9004], ["S", "4i", 0.3178, 0, 0.6474], ["S", "4i", 0.4072, 0, 0.437]], "relaxed_in": "r²SCAN", "starting_structure": "a guess, made by putting other elements into another crystal's structure, and relaxing or resizing it with learned potentials"}, "values": {"sites": {"Ir1": {"isomer_shift_mm_per_s": -0.35, "quadrupole_splitting_mm_per_s": 0.99, "Vzz_1e21_V_per_m2": 6.35, "asymmetry": 0.18, "Vzz_axis": "at 50° to its shortest bond (to S)"}, "Ir2": {"isomer_shift_mm_per_s": -0.37, "quadrupole_splitting_mm_per_s": 1.55, "Vzz_1e21_V_per_m2": 9.33, "asymmetry": 0.68, "Vzz_axis": "at 70° to its shortest bond (to S)"}}, "mean_isomer_shift_mm_per_s": -0.36}, "ground_state": {"method": "r²SCAN", "program": "dft", "energy_above_hull_meV_per_atom": 0, "magnetic_order": "none"}, "notes_on_the_results": {"notes": ["The parameters are for atoms at rest. Velocities are for the γ ray of 73 keV. The splitting has the sign of eQVzz, for the ground level's tabulated quadrupole moment Q of +751 mb (Stone, IAEA, INDC(NDS)-0833, 2021). A site's number counts its element's sites in the structure's order.", "By Löwdin's projections in the DFT code, Ir1's d orbitals hold 7.82 electrons, and dxy + dx²−y² − (dxz + dyz)/2 − dz² is −0.04, with z along the axis of Vzz; Ir2's d orbitals hold 7.82 electrons, and dxy + dx²−y² − (dxz + dyz)/2 − dz² is −0.02, with z along the axis of Vzz. These counts move charge from anions to cations, so they compare only between sites with like neighbours, and to about 0.03 electron. A positive imbalance makes Vzz more positive, but uneven p orbitals, which aren't counted, often outweigh it.", "The isomer shift is against Ir metal, from the density at the nucleus by a straight line that is fitted to the measured shifts of 7 sites. So few sites make the known error itself unsure, and five of them are complex ions, which we calculated in salts of our own choice.", "The remaining notes are on the crystal's structure and ground state.", "The ground state's Fermi level lies about 0.4 eV below a gap of about 0.8 eV, with 1 hole between them for every 13 atoms."]}, "run_times": {"this_property": ["r²SCAN single point with electric field gradients (13 atoms, 882 k-points): 48 s on 4 vCPUs (Intel Xeon).", "r²SCAN single point with electric field gradients on a coarser k-mesh as a check (13 atoms, 400 k-points): 2.0 min on 4 vCPUs (Intel Xeon).", "r²SCAN single point (13 atoms, 400 k-points): 15 s on 16 vCPUs (AMD EPYC).", "Together these used 15 vCPU-minutes."]}}